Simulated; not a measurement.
{"formula": "YSc9Zr2", "space_group": "P4/mmm", "property": "a calculation that gave no result", "of": {"calculation": "a calculation of field gradients", "settings": {"element": "Sc", "spin_orbit": false}}, "method": {"name": "a calculation of field gradients, for the crystal as relaxed in r²SCAN", "program": "dft"}, "notes": ["The remaining notes are on the crystal's structure and ground state.", "r²SCAN can give a metal moments that are too large, or that the real one lacks, and can choose the wrong order."], "caution": "The crystal's structure or ground state is in some doubt; see the notes after the results.", "structure": {"cell": {"a": 4.724, "c": 13.654}, "sites": [["Y", "1a", 0, 0, 0], ["Sc", "1c", 0.5, 0.5, 0], ["Sc", "2e", 0, 0.5, 0.5], ["Sc", "2h", 0.5, 0.5, 0.3379], ["Sc", "4i", 0, 0.5, 0.1798], ["Zr", "2g", 0, 0, 0.3367]], "relaxed_in": "r²SCAN", "starting_structure": "a calculated one from the Alexandria database"}, "ground_state": {"method": "r²SCAN", "program": "dft", "energy_above_hull_meV_per_atom": 81, "magnetic_order": "antiferromagnetic"}, "notes_on_the_results": {"notes": ["The electrons settled in another state when they were calculated again.", "The remaining notes are on the crystal's structure and ground state.", "In its magnetic order, a distortion shifts atoms by up to 0.08 Å, which is averaged out in the structure that is given."]}, "run_times": {"this_calculation": ["r²SCAN single point with electric field gradients, 2 runs (24 atoms, 144 k-points, spin-polarised): 13 to 16 min each on 16 vCPUs (AMD EPYC)."]}}